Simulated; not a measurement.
{"formula": "Ra2NF", "space_group": "R-3m", "property": "spin–orbit splittings at the band edges", "method": {"name": "r²SCAN with spin–orbit coupling", "program": "dft", "known_error": "In our tests on 11 semiconductors with no atom heavier than tellurium, r²SCAN's split-off energies were typically 5% under the measured ones (in Carrier and Wei, arXiv:cond-mat/0403409), while its gaps are usually too narrow, and its spin splittings have had only one test against measurement (Sakano et al., arXiv:1205.3005)."}, "notes": ["The bands, and so the gap, were made self-consistent with spin–orbit coupling, with no atom moved.", "The crystal has an inversion, which with time reversal keeps every level twofold, so no band's spins are split.", "Coordinates of k are in the reciprocal axes of the conventional cell.", "The remaining notes are on the crystal's structure and ground state.", "Nearly all the compounds of Ra from which the hull is built are copies of like elements' compounds, so a missing competing phase is likelier than usual."], "caution": "The crystal's structure or ground state is in some doubt; see the notes after the results.", "structure": {"cell": {"a": 4.106, "c": 20.401}, "sites": [["Ra", "6c", 0, 0, 0.2567], ["N", "3a", 0, 0, 0], ["F", "3b", 0, 0, 0.5]], "relaxed_in": "r²SCAN+rVV10", "starting_structure": "a guess, made by putting other elements into another crystal's structure, with its cell estimated from like compounds, by learned potentials and a fit to DFT's volumes"}, "values": {"r²SCAN_gap_without_the_coupling_eV": 1.1, "r²SCAN_gap_with_the_coupling_eV": 1.04, "valence_top_at": "zone-boundary point k = (0, 0.5, 1)", "conduction_bottom_at": "zone-boundary point k = (0, 0.5, 1)", "valence_spin_splitting_meV": 0, "valence_spin_splitting_coefficient_α_eV_Å": 0, "conduction_spin_splitting_meV": 0, "conduction_spin_splitting_coefficient_α_eV_Å": 0}, "ground_state": {"method": "r²SCAN+rVV10", "program": "dft", "energy_above_hull_meV_per_atom": 10, "magnetic_order": "none"}, "notes_on_the_results": {"notes": ["Without the coupling, neither edge is a threefold level that lies clear of the other bands, so no split-off energy is given.", "The remaining notes are on the crystal's structure and ground state.", "At its size, the gap in r²SCAN+rVV10 is typically 20 to 40% too narrow, by our tests, and can be under half the real one."]}, "run_times": {"this_property": ["r²SCAN single point, 2 runs (4 atoms): 9 s (108 k-points) and 9 s (400 k-points) on 4 vCPUs (Intel Xeon).", "r²SCAN single point with band energies, 2 runs (4 atoms, 108 k-points): 9 s (bands at 5 k-points) and 16 s (bands at 68 k-points) on 4 vCPUs (Intel Xeon).", "r²SCAN+SOC single point with band energies (4 atoms, 108 k-points, with a search for the band edges over many further k-points): 33 s on 16 vCPUs (Intel Xeon).", "Together these used 12 vCPU-minutes."]}}